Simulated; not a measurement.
{"formula": "Li2GeF6", "space_group": "P321", "property": "piezoelectric response", "method": {"name": "r²SCAN, from the Berry phases and stresses of strained cells, the Born charges and the vibrations at Γ, at 0 K", "program": "dft", "known_error": "In our tests of r²SCAN on three crystals like wurtzite, d₃₃ was 2 to 20% from the measured one, and a soft crystal's coefficients, or those whose electrons' and atoms' parts largely cancel, can be much further off."}, "notes": ["The coefficients are the independent ones of one domain, in Voigt's notation, with x along a and y in the plane of a and b. e is for a held strain, and d for a free crystal. Both change sign in the inverted crystal.", "The remaining notes are on the crystal's structure and ground state.", "The gap of a halide in r²SCAN is typically 25 to 35% too narrow, by our tests."], "values": {"largest_longitudinal_e_C_per_m2": 0.06, "largest_longitudinal_d_pC_per_N": 1.0, "largest_shear_d_pC_per_N": 4.2, "size_of_hydrostatic_d_pC_per_N": 0.0, "largest_longitudinal_g_mV_m_per_N": 17.0, "largest_thickness_coupling_k2_percent": 0.1, "largest_shear_thickness_coupling_k2_percent": 0.4, "largest_clamped_film_e31f_C_per_m2": 0.15, "largest_harvesting_figure_GPa": 0.39, "e_C_per_m2": {"e11": 0.06, "e14": -0.1}, "d_pC_per_N": {"d11": 1.0, "d14": -4.0}, "elastic_constants_GPa": {"C11": 100, "C12": 35.6, "C13": 27.5, "C33": 75.2, "C44": 24.6, "C14": 1.2}}, "structure": {"cell": {"a": 8.371, "c": 4.566}, "sites": [["Li", "3e", 0.3664, 0, 0], ["Li", "3f", 0.7012, 0, 0.5], ["Ge", "1a", 0, 0, 0], ["Ge", "2d", "1/3", "2/3", 0.4908], ["F", "6g", 0.0968, 0.2053, 0.2216], ["F", "6g", 0.1288, 0.5788, 0.2676], ["F", "6g", 0.2235, 0.4611, 0.7132]], "relaxed_in": "r²SCAN", "starting_structure": "a measured one from the Crystallography Open Database"}, "ground_state": {"method": "r²SCAN", "program": "dft", "energy_above_hull_meV_per_atom": 0, "magnetic_order": "none"}, "notes_on_the_results": {"notes": ["The longitudinal e is largest in size along a, at +0.06 C/m². Of that, 0.00 comes from the electrons with the atoms held, and +0.06 from the atoms' shifts, to which the vibration at 341 cm⁻¹ (56% F and 42% Li, by kinetic energy) gives +0.09.", "A plate's most nearly longitudinal thickness vibration has a coupling k² of up to 0.1%, with the plate's normal along a. Along it, the static permittivity with the cell held is 6.4, and the stiffness against stretching is 100 GPa. A shear thickness vibration's k² is up to 0.4%, with the normal along (x, y, z) = (0.00, −0.84, 0.54). Its motion is along (x, y, z) = (1.00, 0.00, 0.00), with an e of 0.08 C/m² in size and a stiffness at zero field of 28.9 GPa. The static permittivity along that normal is 6.3.", "In a film that its substrate holds in the plane, the transverse coefficient e₃₁,f, which is the charge on its faces for a stretch in the plane, is up to 0.15 C/m² in size, with the film's normal along a. With that normal, e₃₁,f is −0.15 C/m² for a stretch along (x, y, z) = (0.00, 0.81, 0.59), against +0.05 for one across that. Of the −0.15, −0.03 comes from the electrons with the atoms held, and −0.12 from the atoms' shifts, to which the vibration at 341 cm⁻¹ (56% F and 42% Li, by kinetic energy) gives −0.15. The harvesting figure e₃₁,f²/ε is up to 0.39 GPa, with the normal along a, where the film's relative permittivity is 6.4.", "In size, the largest longitudinal d is 1.0 pC/N, along a. The largest voltage coefficient g of a plate with electrodes on its faces, which is d over the free crystal's permittivity, both along its normal, is 17.0 mV m/N, along a. The largest shear coefficient of any cut is 4.2 pC/N in size, with the field along (x, y, z) = (0.00, 0.97, 0.22), and the shear in the plane normal to the field. The crystal isn't polar, so an equal pressure on all sides gives no polarisation."]}, "run_times": {"this_property": ["r²SCAN DFPT Γ-point phonons, permittivity and Born charges with their ground state (27 atoms, 36 k-points, further k-points of its own for the field's response): 5 s on one H100 GPU.", "r²SCAN single point with Berry-phase polarisation, 5 runs (27 atoms, 54 k-points): 13 to 49 s each on 4 vCPUs, summing to 2.9 min.", "Together these used 12 vCPU-minutes and 5 s of an H100."]}}